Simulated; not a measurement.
{"material": "Re(0001) on ZrC(001) (rock salt structure)", "family": "metal films on conducting carbides and nitrides", "design": {"metal": "Re(0001)", "substrate": "ZrC(001)"}, "interface": "Re(0001) on ZrC(001) (rock salt structure)", "metal_structure": "hcp", "model": "A clean film on a clean face, at 0 K. It is strained to a common cell with at least six of its atoms to a layer, and never to a smaller one or a multiple of that, even where the two lattices match, so it usually meets the face at many different sites. The work of adhesion is the work to part them, or twice the metal's surface energy if that is less. The contact angle follows from it by the Young–Dupré equation.", "method": "r²SCAN+rVV10 with PAW at 450 eV, in the DFT code. The learned potential PET-MAD searched for the face's reconstruction and the film's placing, and DFT relaxed the lowest that it found, with the ceramic's lower half held and the film's outer layers rigid. There is no dipole correction. Each material's crystal and surface energy, and an insulator's band edges, were calculated once beforehand, and aren't among this design's timed runs.", "check_against_measurements": {"summary": "The work of adhesion was compared with published wetting, mostly read at second hand (Samsonov 1980, Xiao 1996, Nicholas 1998, Frage 2002, and others). Nearly all is of liquid drops, whose works were divided by 0.78, the median ratio of the liquids' measured tensions to the calculated surface energies. Only six pairs on these crystals were scored, too few for a verdict. Changes between Ag, Cu, Co and Ni on TiN were 0.89 J/m² off, against 1.68 for predicting none. The one change of substrate was 2.7 J/m² off, against a single doubtful angle for Co on ZrN, so the least change is supported only for a change of metal. On TiN and TiC, Ag, Cu, Co and Sn came out 0.5 to 1.2 J/m² too high. Pairs that reacted in the laboratory or were disputed were left out, though some are allowed here, such as Co on TiC. The angle was not scored, and the height is unchecked. Those six are all on the rock salt structure. Two that were found later, Cu on Mo₂C and Ag on Ti₂SnC, were missed by 0.1 and 0.2 J/m². The second was calculated to wet fully, so its value is just twice silver's surface energy. The other structures are unchecked, as are films of Sb, Bi and compounds.", "properties": {"work of adhesion": {"bar": "missed, with an error in a change of 1.30 J/m² where at most 0.45 was allowed, on 4 independent changes where 8 were needed", "least_change_taken_as_resolved": "1.5 J/m²"}}}, "work_of_adhesion_J_per_m2": 3.46, "work_to_part_J_per_m2": 3.46, "work_to_part_before_sides_relax_J_per_m2": 5.04, "work_to_part_by_PET_MAD_J_per_m2": 3.32, "contact_angle_degrees": 85, "metal_surface_energy_J_per_m2": 3.21, "ceramic_surface_energy_mean_of_both_faces_J_per_m2": 2.0, "first_layer_above_highest_ceramic_atom_angstrom": 2.17, "first_layer_to_nearest_ceramic_atom": {"Re–Zr": {"least_angstrom": 2.79, "mean_angstrom": 2.9}, "Re–C": {"least_angstrom": 2.0, "mean_angstrom": 2.61}}, "area_angstrom2": 88.5, "film_principal_strains": [-0.0135, -0.0236], "angle_as_laid_between_film_shortest_in_plane_bond_and_face_shortest_repeat_degrees": 15.3, "k_mesh": [5, 2, 1], "structure_relaxed_by_PET_MAD": {"cell_angstrom": [[3.326, 3.326, 0.0], [-13.302, 13.302, 0.0], [0.0, 0.0, 27.249]], "elements": ["Zr", "Zr", "Zr", "Zr", "Zr", "Zr", "Zr", "Zr", "C", "C", "C", "C", "C", "C", "C", "C", "Zr", "Zr", "Zr", "Zr", "Zr", "Zr", "Zr", "Zr", "C", "C", "C", "C", "C", "C", "C", "C", "Zr", "Zr", "Zr", "Zr", "Zr", "Zr", "Zr", "Zr", "C", "C", "C", "C", "C", "C", "C", "C", "Zr", "Zr", "Zr", "Zr", "Zr", "Zr", "Zr", "Zr", "C", "C", "C", "C", "C", "C", "C", "C", "Re", "Re", "Re", "Re", "Re", "Re", "Re", "Re", "Re", "Re", "Re", "Re", "Re", "Re", "Re", "Re", "Re", "Re", "Re", "Re", "Re", "Re", "Re", "Re", "Re", "Re", "Re", "Re", "Re", "Re", "Re", "Re", "Re", "Re", "Re", "Re", "Re", "Re", "Re", "Re", "Re", "Re", "Re", "Re", "Re", "Re", "Re", "Re", "Re", "Re", "Re", "Re", "Re", "Re", "Re", "Re"], "positions_angstrom": [[-8.314, 11.639, 5.564], [-11.639, 11.639, 5.564], [-4.988, 8.314, 5.564], [-8.314, 8.314, 5.564], [-1.663, 4.988, 5.564], [-4.988, 4.988, 5.564], [1.663, 1.663, 5.564], [-1.663, 1.663, 5.564], [-6.651, 13.301, 5.5], [-9.976, 13.301, 5.5], [-3.325, 9.976, 5.5], [-6.651, 9.976, 5.5], [0.0, 6.65, 5.5], [-3.325, 6.65, 5.5], [-9.976, 16.627, 5.5], [0.0, 3.324, 5.5], [-9.977, 9.977, 7.834], [-9.977, 13.302, 7.834], [-6.651, 6.651, 7.834], [-6.651, 9.977, 7.834], [-3.326, 3.326, 7.834], [-3.326, 6.651, 7.834], [0.0, 0.0, 7.834], [-0.0, 3.326, 7.834], [-8.314, 11.639, 7.834], [-11.639, 11.639, 7.834], [-4.988, 8.314, 7.834], [-8.314, 8.314, 7.834], [-1.663, 4.988, 7.834], [-4.988, 4.988, 7.834], [1.663, 1.663, 7.834], [-1.663, 1.663, 7.834], [-8.318, 11.65, 10.171], [-11.633, 11.639, 10.169], [-4.988, 8.32, 10.166], [-8.303, 8.31, 10.172], [-1.663, 4.991, 10.176], [-4.994, 4.998, 10.166], [1.672, 1.657, 10.164], [-1.659, 1.662, 10.176], [-9.984, 9.986, 10.171], [-9.969, 13.297, 10.239], [-6.652, 6.655, 10.242], [-6.638, 9.965, 10.169], [-3.32, 3.318, 10.205], [-3.337, 6.662, 10.14], [0.013, -0.014, 10.138], [-0.003, 3.328, 10.206], [-6.636, 13.297, 12.416], [-9.959, 13.294, 12.544], [-3.33, 9.991, 12.547], [-6.652, 9.988, 12.415], [0.012, 6.639, 12.468], [-3.341, 6.675, 12.379], [-9.95, 16.609, 12.375], [-0.008, 3.333, 12.471], [-8.286, 11.615, 12.52], [-11.637, 11.645, 12.758], [-4.984, 8.318, 12.784], [-8.332, 8.336, 12.519], [-1.711, 5.032, 12.553], [-4.979, 4.972, 12.502], [1.652, 1.667, 12.501], [-1.613, 1.61, 12.558], [2.027, 4.61, 14.573], [4.957, 5.075, 14.53], [0.241, 6.347, 15.307], [3.032, 6.879, 15.308], [-1.565, 8.269, 14.531], [1.298, 8.664, 14.568], [-3.415, 10.036, 15.341], [-0.903, 10.846, 14.889], [-5.148, 11.827, 14.556], [-2.716, 12.666, 15.088], [-7.268, 13.893, 15.104], [-4.791, 14.794, 14.556], [-9.086, 15.706, 14.875], [-6.579, 16.525, 15.34], [1.897, 5.89, 17.364], [4.61, 6.67, 17.276], [0.032, 7.924, 17.278], [2.578, 8.536, 17.366], [-1.809, 9.734, 17.294], [0.786, 10.461, 16.937], [-3.812, 11.676, 17.311], [-1.19, 12.3, 17.341], [-5.64, 13.558, 17.111], [-3.057, 14.301, 17.102], [-7.642, 15.425, 17.343], [-4.942, 16.127, 17.312], [3.822, 4.098, 16.931], [-6.881, 18.134, 17.296], [2.316, 4.439, 19.524], [4.929, 5.151, 19.524], [0.415, 6.339, 19.524], [3.028, 7.052, 19.524], [-1.485, 8.239, 19.524], [1.128, 8.952, 19.524], [-3.385, 10.14, 19.524], [-0.772, 10.852, 19.524], [-5.285, 12.04, 19.524], [-2.672, 12.752, 19.524], [-7.186, 13.94, 19.524], [-4.573, 14.653, 19.524], [-9.086, 15.84, 19.524], [-6.473, 16.553, 19.524], [1.92, 5.943, 21.749], [4.533, 6.656, 21.749], [0.02, 7.843, 21.749], [2.632, 8.556, 21.749], [-1.881, 9.744, 21.749], [0.732, 10.456, 21.749], [-3.781, 11.644, 21.749], [-1.168, 12.356, 21.749], [-5.681, 13.544, 21.749], [-3.068, 14.257, 21.749], [-7.582, 15.444, 21.749], [-4.969, 16.157, 21.749], [3.82, 4.043, 21.749], [-6.869, 18.057, 21.749]]}, "structure_relaxed_by_DFT": {"cell_angstrom": [[3.326, 3.326, 0.0], [-13.302, 13.302, 0.0], [0.0, 0.0, 27.249]], "elements": ["Zr", "Zr", "Zr", "Zr", "Zr", "Zr", "Zr", "Zr", "C", "C", "C", "C", "C", "C", "C", "C", "Zr", "Zr", "Zr", "Zr", "Zr", "Zr", "Zr", "Zr", "C", "C", "C", "C", "C", "C", "C", "C", "Zr", "Zr", "Zr", "Zr", "Zr", "Zr", "Zr", "Zr", "C", "C", "C", "C", "C", "C", "C", "C", "Zr", "Zr", "Zr", "Zr", "Zr", "Zr", "Zr", "Zr", "C", "C", "C", "C", "C", "C", "C", "C", "Re", "Re", "Re", "Re", "Re", "Re", "Re", "Re", "Re", "Re", "Re", "Re", "Re", "Re", "Re", "Re", "Re", "Re", "Re", "Re", "Re", "Re", "Re", "Re", "Re", "Re", "Re", "Re", "Re", "Re", "Re", "Re", "Re", "Re", "Re", "Re", "Re", "Re", "Re", "Re", "Re", "Re", "Re", "Re", "Re", "Re", "Re", "Re", "Re", "Re", "Re", "Re", "Re", "Re", "Re", "Re"], "positions_angstrom": [[-8.314, 11.639, 5.564], [-11.639, 11.639, 5.564], [-4.988, 8.314, 5.564], [-8.314, 8.314, 5.564], [-1.663, 4.988, 5.564], [-4.988, 4.988, 5.564], [1.663, 1.663, 5.564], [-1.663, 1.663, 5.564], [-6.651, 13.301, 5.5], [-9.976, 13.301, 5.5], [-3.325, 9.976, 5.5], [-6.651, 9.976, 5.5], [0.0, 6.65, 5.5], [-3.325, 6.65, 5.5], [-9.976, 16.627, 5.5], [0.0, 3.324, 5.5], [-9.977, 9.977, 7.834], [-9.977, 13.302, 7.834], [-6.651, 6.651, 7.834], [-6.651, 9.977, 7.834], [-3.326, 3.326, 7.834], [-3.326, 6.651, 7.834], [0.0, 0.0, 7.834], [0.0, 3.326, 7.834], [-8.314, 11.639, 7.834], [-11.639, 11.639, 7.834], [-4.988, 8.314, 7.834], [-8.314, 8.314, 7.834], [-1.663, 4.988, 7.834], [-4.988, 4.988, 7.834], [1.663, 1.663, 7.834], [-1.663, 1.663, 7.834], [-8.315, 11.642, 10.174], [-11.63, 11.634, 10.149], [-4.993, 8.322, 10.149], [-8.31, 8.311, 10.174], [-1.669, 4.994, 10.172], [-4.998, 5.001, 10.167], [1.676, 1.652, 10.167], [-1.656, 1.655, 10.172], [-9.984, 9.984, 10.166], [-9.967, 13.297, 10.214], [-6.655, 6.66, 10.214], [-6.642, 9.968, 10.166], [-3.327, 3.324, 10.187], [-3.345, 6.671, 10.148], [0.021, -0.02, 10.148], [-0.0, 3.323, 10.187], [-6.638, 13.289, 12.433], [-9.936, 13.285, 12.533], [-3.341, 10.015, 12.532], [-6.661, 9.987, 12.433], [0.009, 6.641, 12.449], [-3.362, 6.689, 12.402], [-9.937, 16.59, 12.402], [-0.009, 3.333, 12.45], [-8.29, 11.606, 12.545], [-11.633, 11.63, 12.756], [-4.995, 8.318, 12.752], [-8.346, 8.335, 12.545], [-1.709, 5.036, 12.574], [-4.994, 4.977, 12.53], [1.654, 1.656, 12.529], [-1.614, 1.615, 12.575], [2.034, 4.616, 14.569], [4.92, 5.086, 14.521], [0.231, 6.348, 15.304], [3.028, 6.878, 15.304], [-1.563, 8.243, 14.522], [1.295, 8.68, 14.568], [-3.452, 9.966, 15.319], [-0.857, 10.758, 15.04], [-5.166, 11.836, 14.597], [-2.714, 12.607, 15.102], [-7.341, 13.909, 15.102], [-4.788, 14.784, 14.596], [-9.189, 15.766, 15.037], [-6.657, 16.498, 15.32], [1.886, 5.882, 17.336], [4.589, 6.653, 17.248], [0.008, 7.908, 17.247], [2.562, 8.532, 17.336], [-1.87, 9.714, 17.289], [0.756, 10.466, 17.112], [-3.865, 11.645, 17.274], [-1.221, 12.312, 17.345], [-5.694, 13.53, 17.077], [-3.092, 14.254, 17.079], [-7.635, 15.401, 17.344], [-4.976, 16.082, 17.274], [3.821, 4.076, 17.11], [-6.907, 18.079, 17.289], [2.282, 4.414, 19.537], [4.895, 5.127, 19.537], [0.382, 6.315, 19.537], [2.995, 7.027, 19.537], [-1.518, 8.215, 19.537], [1.095, 8.928, 19.537], [-3.418, 10.115, 19.537], [-0.805, 10.828, 19.537], [-5.319, 12.016, 19.537], [-2.706, 12.728, 19.537], [-7.219, 13.916, 19.537], [-4.606, 14.629, 19.537], [-9.119, 15.816, 19.537], [-6.506, 16.529, 19.537], [1.887, 5.919, 21.762], [4.5, 6.631, 21.762], [-0.014, 7.819, 21.762], [2.599, 8.532, 21.762], [-1.914, 9.719, 21.762], [0.699, 10.432, 21.762], [-3.814, 11.62, 21.762], [-1.201, 12.332, 21.762], [-5.715, 13.52, 21.762], [-3.102, 14.233, 21.762], [-7.615, 15.42, 21.762], [-5.002, 16.133, 21.762], [3.787, 4.019, 21.762], [-6.902, 18.033, 21.762]]}, "notes_on_the_results": {"warnings": ["The ceramic's highest atom, from which the height is taken, is one C that stands 0.24 Å higher than the top of the bare face. It needn't have risen alone."]}, "run_times": ["search of a film's placings with PET-MAD (120 atoms): 112 s on 16 vCPUs (AMD EPYC).", "r²SCAN+rVV10 relaxation of a slab, 5 runs (56 to 120 atoms): 99 to 2,622 s each on 16 vCPUs (AMD EPYC, Intel Xeon)."]}